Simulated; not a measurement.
{"material": "amorphous Zr₀.₇Mg₀.₃O₁.₇ on monolayer WS₂", "family": "amorphous insulators on monolayer channels", "design": {"channel": "WS2", "host": "Zr", "guest": "Mg", "share": 0.3, "nitrogen": 0}, "what": "one periodic stack of amorphous Zr₀.₇Mg₀.₃O₁.₇ and monolayer WS₂, with two interfaces", "formula": "Mg13W12Zr30H8O77S24", "method": "A stack is periodic, with one perfect trigonal prismatic sheet of 12 formula units between the two faces of a film of the insulator. The film was melted and quenched alone by the learned potential PET-MAD, with every mass set to 25 u, and four hydrogens on each face, which extra anions balance (two H₂O in an oxide). Restraints kept it within 21 Å, the anions apart, and each hydrogen on an anion near its face. That potential, with D3's dispersion, laid the sheet on the film and set the stack's height. Then r²SCAN+rVV10 relaxed its atoms for up to about eight steps at Γ, and r²SCAN at one other k-point lined up the sheet and the film's middle by the potentials at their atoms. The insulator's edges are medians over 6 cells of the glass alone, which PET-MAD quenched and r²SCAN relaxed. They are from PBE0 with 1/ε∞ of exact exchange, in one snapshot of PET-MAD's zero-point and 300 K vibrations. The sheet is cut from the 2H crystal, as r²SCAN+rVV10 relaxes that. Its edges are the free sheet's in HSE06, each moved as spin–orbit coupling moves r²SCAN's. The code is our DFT code, but for the crystal, the spin–orbit shifts and the glass's ε∞, which are VASP's.", "check_against_measurements": {"summary": "This method failed its check, against 20 barriers for holes by photoemission on MoS₂ and WS₂ of one or more layers. A change of insulator was 1.31 eV off (root mean square), where 0.5 was allowed and predicting no change gives 1.28. The values were 1.0 eV off, and the worst, one each of TiO₂ and ZnO, 2.5 eV. Three changes of channel on silica were 0.95 eV off, against 0.57. Six conduction edges by internal photoemission were from 0.4 eV too low to 1.4 eV too high. These figures are from before hydrogen was tethered to the anions in the melt. The channel's gap, which the barrier for electrons subtracts, is unchecked, as are the density, the permittivity and the bonds.", "properties": {}}, "caveats": ["The barriers rest on the dipoles of the film's faces, which the potential and the assumed amount of hydrogen set, and the standard errors leave that out. The potential feels no long-range field, and nothing keeps a film unpolarised. So a stack's barriers are for the film's middle, between faces whose own can differ by 2 eV. An insulator that is grown on a sheet may meet it quite differently, and its screening of the sheet's gap isn't included.", "A stack has a gap if r²SCAN gives it over 0.3 eV at its one k-point. The others are averaged in, and the mean is unsound if they are the majority.", "By our own rule, a cell is partly crystallised if its cations' strongest Bragg peak is over half a perfect crystal's. Glassy ones have 0.15 to 0.4 of it, and some lie between.", "The hybrid's gaps of these glasses can miss those of real films by about 2 eV either way. Silica's is 9.9 eV against a measured 8.9 (Afanas'ev and Stesmans, 2000).", "The quick quench leaves defects in some films, such as molecules of water, or silicon with under four anions."], "against_photoemission": "This very pair wasn't compared. In the check's ZrO₂ on monolayer WS₂, the barrier for holes is 0.57 eV below one group's measured value. This design may miss by another amount.", "this_stack": {"electron_barrier_ev": 1.846, "hole_barrier_ev": 1.782, "r2scan_gap_at_one_k_point_ev": 2.406}, "mean_of_all_stacks": {"electron_barrier_ev": 2.061, "hole_barrier_ev": 1.567, "percent_with_a_gap": 100.0}, "partly_crystallised": false, "strongest_bragg_peak_of_the_cations": 0.212, "closest_pair_across_without_hydrogen": {"atoms": "S–O", "angstrom": 2.78}, "hydrogens_on_no_anion": 0, "oxygens_with_two_or_more_hydrogens": 0, "quench_ps": 14.7, "structure_from_learned_potential": {"lattice_angstrom": [[10.97, 0.0, 0.0], [-5.485, 9.5, 0.0], [0.0, 0.0, 23.624]], "sites_fractional": [["W", 0.1644, 0.6704, 0.0564], ["S", 0.8298, 0.3371, 0.9924], ["S", 0.8294, 0.3381, 0.125], ["W", 0.331, 0.0045, 0.0574], ["S", 0.9931, 0.6673, 0.9926], ["S", 0.9996, 0.6726, 0.1217], ["W", 0.1628, 0.1708, 0.0592], ["S", 0.8292, 0.8373, 0.9923], ["S", 0.8301, 0.8359, 0.1242], ["W", 0.3296, 0.504, 0.0576], ["S", 0.9948, 0.1693, 0.9939], ["S", 0.9959, 0.1705, 0.1253], ["W", 0.4968, 0.8371, 0.057], ["S", 0.1617, 0.5014, 0.9914], ["S", 0.164, 0.5063, 0.124], ["W", 0.4962, 0.3369, 0.0586], ["S", 0.1631, 0.0054, 0.9924], ["S", 0.164, 0.0034, 0.124], ["W", 0.662, 0.6701, 0.0581], ["S", 0.3283, 0.3349, 0.9924], ["S", 0.3299, 0.3385, 0.1247], ["W", 0.8287, 0.0029, 0.059], ["S", 0.4965, 0.6699, 0.9909], ["S", 0.4956, 0.6712, 0.1235], ["W", 0.6631, 0.1705, 0.0585], ["S", 0.3304, 0.8386, 0.9899], ["S", 0.3298, 0.8369, 0.1229], ["W", 0.8283, 0.5025, 0.0586], ["S", 0.4977, 0.1717, 0.9921], ["S", 0.4958, 0.17, 0.1244], ["W", 0.9962, 0.8375, 0.0577], ["S", 0.6624, 0.5032, 0.9921], ["S", 0.6629, 0.5045, 0.1244], ["W", 0.9962, 0.3375, 0.0589], ["S", 0.6648, 0.0048, 0.9919], ["S", 0.6614, 0.0028, 0.1245], ["O", 0.3981, 0.818, 0.4968], ["Zr", 0.9488, 0.9715, 0.4809], ["Zr", 0.2923, 0.1903, 0.839], ["O", 0.1558, 0.9298, 0.3339], ["O", 0.8854, 0.2068, 0.384], ["Mg", 0.4857, 0.0688, 0.5041], ["Mg", 0.8387, 0.4799, 0.7794], ["Zr", 0.2266, 0.216, 0.7154], ["O", 0.9226, 0.2343, 0.5664], ["Mg", 0.4528, 0.9943, 0.6308], ["O", 0.566, 0.0636, 0.7058], ["O", 0.5089, 0.6572, 0.2566], ["Zr", 0.4189, 0.6352, 0.5264], ["O", 0.5278, 0.3475, 0.4233], ["O", 0.5453, 0.6882, 0.7884], ["O", 0.9304, 0.8874, 0.4078], ["Zr", 0.6107, 0.5554, 0.4401], ["O", 0.0984, 0.7412, 0.655], ["O", 0.7349, 0.987, 0.6616], ["O", 0.7036, 0.2829, 0.7737], ["O", 0.0557, 0.6272, 0.5077], ["O", 0.8015, 0.3596, 0.4948], ["Zr", 0.106, 0.2937, 0.3906], ["O", 0.1442, 0.7918, 0.7807], ["O", 0.9095, 0.9241, 0.8627], ["Zr", 0.3293, 0.2391, 0.4684], ["O", 0.9431, 0.2789, 0.8014], ["O", 0.1544, 0.7714, 0.4153], ["Zr", 0.3301, 0.9594, 0.3776], ["O", 0.5692, 0.5612, 0.353], ["O", 0.1874, 0.3433, 0.6614], ["Zr", 0.6776, 0.6683, 0.6014], ["O", 0.8633, 0.2575, 0.2635], ["Zr", 0.5634, 0.8521, 0.7234], ["O", 0.0954, 0.7928, 0.8834], ["Zr", 0.3591, 0.5539, 0.8155], ["O", 0.9092, 0.486, 0.5852], ["O", 0.9753, 0.1604, 0.7212], ["O", 0.1242, 0.0616, 0.7859], ["O", 0.7176, 0.339, 0.3517], ["O", 0.0511, 0.1555, 0.3174], ["Mg", 0.1767, 0.6066, 0.381], ["O", 0.5968, 0.6959, 0.6833], ["O", 0.4152, 0.4477, 0.4924], ["O", 0.7185, 0.6385, 0.5186], ["Zr", 0.2904, 0.8435, 0.8435], ["O", 0.6101, 0.0817, 0.5685], ["Zr", 0.7542, 0.0134, 0.5718], ["Zr", 0.2202, 0.7193, 0.7164], ["O", 0.3367, 0.0453, 0.8649], ["O", 0.0986, 0.4433, 0.4432], ["O", 0.4212, 0.1281, 0.3298], ["Zr", 0.8559, 0.1045, 0.3088], ["O", 0.003, 0.518, 0.7235], ["Mg", 0.8614, 0.5804, 0.4995], ["O", 0.2911, 0.6588, 0.8617], ["O", 0.3965, 0.8418, 0.7739], ["O", 0.7639, 0.9755, 0.485], ["O", 0.4853, 0.1923, 0.6349], ["O", 0.3952, 0.8025, 0.6651], ["O", 0.4267, 0.3637, 0.6817], ["O", 0.691, 0.9113, 0.3512], ["O", 0.8468, 0.7193, 0.297], ["Zr", 0.5262, 0.338, 0.333], ["Zr", 0.9378, 0.0699, 0.8068], ["Zr", 0.6688, 0.7444, 0.3015], ["O", 0.6049, 0.7947, 0.5682], ["O", 0.2484, 0.2056, 0.558], ["O", 0.7256, 0.0024, 0.7785], ["O", 0.9129, 0.5851, 0.229], ["Mg", 0.3816, 0.5274, 0.6715], ["Zr", 0.0274, 0.4305, 0.5224], ["O", 0.2159, 0.4681, 0.3437], ["Mg", 0.906, 0.9697, 0.6806], ["O", 0.0391, 0.8614, 0.5205], ["O", 0.6611, 0.4074, 0.2603], ["O", 0.7232, 0.5045, 0.7171], ["Zr", 0.8544, 0.4256, 0.2895], ["O", 0.3925, 0.2076, 0.7641], ["O", 0.4585, 0.5327, 0.5952], ["Zr", 0.0856, 0.8964, 0.6058], ["O", 0.5138, 0.2568, 0.5286], ["Mg", 0.7003, 0.6641, 0.7522], ["O", 0.0947, 0.171, 0.4674], ["Mg", 0.7467, 0.2587, 0.4199], ["Mg", 0.0928, 0.3825, 0.7324], ["Mg", 0.0874, 0.2119, 0.5949], ["O", 0.7646, 0.3105, 0.6626], ["Zr", 0.8898, 0.5562, 0.659], ["Zr", 0.7056, 0.3044, 0.5758], ["Mg", 0.2238, 0.1355, 0.3143], ["O", 0.1193, 0.0445, 0.6628], ["O", 0.1111, 0.1941, 0.8734], ["O", 0.2759, 0.5697, 0.7352], ["Zr", 0.2085, 0.8174, 0.5003], ["O", 0.873, 0.8649, 0.7517], ["O", 0.5728, 0.069, 0.4312], ["O", 0.421, 0.4176, 0.8616], ["O", 0.667, 0.4653, 0.6058], ["O", 0.0072, 0.5806, 0.3368], ["O", 0.5316, 0.6939, 0.4495], ["O", 0.8756, 0.7432, 0.6353], ["O", 0.9349, 0.9934, 0.5815], ["O", 0.3934, 0.8141, 0.373], ["O", 0.2709, 0.2472, 0.3889], ["O", 0.3125, 0.031, 0.459], ["O", 0.2791, 0.9312, 0.5772], ["O", 0.2223, 0.5285, 0.5547], ["Mg", 0.3697, 0.4925, 0.2969], ["Zr", 0.5717, 0.8862, 0.4215], ["Zr", 0.9791, 0.7495, 0.3684], ["O", 0.8159, 0.6068, 0.421], ["O", 0.239, 0.345, 0.7816], ["Zr", 0.9755, 0.8183, 0.8158], ["Zr", 0.4359, 0.3305, 0.5921], ["O", 0.8209, 0.6271, 0.8144], ["O", 0.7875, 0.9331, 0.2501], ["O", 0.3709, 0.3211, 0.2822], ["Zr", 0.7707, 0.1709, 0.7265], ["Zr", 0.567, 0.2847, 0.7114], ["H", 0.87, 0.6721, 0.2642], ["H", 0.6432, 0.4376, 0.2246], ["H", 0.0131, 0.6461, 0.2257], ["H", 0.8094, 0.93, 0.2108], ["H", 0.0723, 0.148, 0.9091], ["H", 0.921, 0.3092, 0.8362], ["H", 0.4905, 0.4535, 0.8915], ["H", 0.0983, 0.8369, 0.919]]}, "structure_after_r2scan": {"lattice_angstrom": [[10.97, 0.0, 0.0], [-5.485, 9.5, 0.0], [0.0, 0.0, 23.624]], "sites_fractional": [["W", 0.1049, 0.7046, 0.0602], ["S", 0.7722, 0.3714, 0.9936], ["S", 0.7724, 0.3709, 0.1263], ["W", 0.2728, 0.0385, 0.0605], ["S", 0.9369, 0.7047, 0.9941], ["S", 0.9381, 0.7074, 0.1258], ["W", 0.1056, 0.2053, 0.06], ["S", 0.7708, 0.8713, 0.9931], ["S", 0.7715, 0.8715, 0.1262], ["W", 0.2727, 0.5386, 0.0598], ["S", 0.9388, 0.2048, 0.9933], ["S", 0.9388, 0.2044, 0.1264], ["W", 0.4395, 0.8711, 0.0604], ["S", 0.1054, 0.5382, 0.9934], ["S", 0.1064, 0.5379, 0.126], ["W", 0.4384, 0.3711, 0.0606], ["S", 0.1064, 0.038, 0.9941], ["S", 0.1048, 0.0383, 0.1266], ["W", 0.6053, 0.7049, 0.0602], ["S", 0.2726, 0.3717, 0.9937], ["S", 0.2717, 0.3718, 0.1268], ["W", 0.772, 0.0382, 0.0599], ["S", 0.4397, 0.7052, 0.9936], ["S", 0.439, 0.7045, 0.1268], ["W", 0.6052, 0.2047, 0.06], ["S", 0.2735, 0.8716, 0.9943], ["S", 0.2721, 0.8709, 0.1268], ["W", 0.7719, 0.5377, 0.0603], ["S", 0.4384, 0.2053, 0.9938], ["S", 0.4391, 0.2048, 0.1271], ["W", 0.9378, 0.8723, 0.0595], ["S", 0.605, 0.5376, 0.9939], ["S", 0.6056, 0.5381, 0.1269], ["W", 0.9391, 0.3714, 0.06], ["S", 0.605, 0.0379, 0.9935], ["S", 0.606, 0.0385, 0.1268], ["O", 0.416, 0.8136, 0.4948], ["Zr", 0.9642, 0.9633, 0.4777], ["Zr", 0.2982, 0.1769, 0.8387], ["O", 0.1733, 0.9261, 0.3346], ["O", 0.908, 0.2041, 0.3857], ["Mg", 0.5035, 0.0608, 0.5027], ["Mg", 0.8489, 0.4685, 0.78], ["Zr", 0.2369, 0.2039, 0.7146], ["O", 0.9379, 0.2255, 0.5645], ["Mg", 0.4672, 0.9839, 0.6296], ["O", 0.5774, 0.0504, 0.7057], ["O", 0.5413, 0.6597, 0.2552], ["Zr", 0.4358, 0.6267, 0.5251], ["O", 0.5476, 0.3417, 0.4227], ["O", 0.5546, 0.6748, 0.7876], ["O", 0.9394, 0.878, 0.4039], ["Zr", 0.6277, 0.5491, 0.439], ["O", 0.1088, 0.7302, 0.6537], ["O", 0.7478, 0.9755, 0.6599], ["O", 0.7154, 0.2705, 0.7736], ["O", 0.0703, 0.6209, 0.5084], ["O", 0.8194, 0.3549, 0.4948], ["Zr", 0.1309, 0.2932, 0.3905], ["O", 0.1572, 0.7884, 0.7777], ["O", 0.9261, 0.9132, 0.8635], ["Zr", 0.3482, 0.2323, 0.4681], ["O", 0.9529, 0.2646, 0.8001], ["O", 0.1736, 0.7654, 0.4151], ["Zr", 0.3493, 0.9558, 0.3769], ["O", 0.593, 0.5575, 0.3516], ["O", 0.1977, 0.3313, 0.661], ["Zr", 0.6903, 0.6578, 0.6012], ["O", 0.8804, 0.2503, 0.2644], ["Zr", 0.5726, 0.8395, 0.7229], ["O", 0.0915, 0.7419, 0.8784], ["Zr", 0.3685, 0.5418, 0.8147], ["O", 0.9283, 0.4743, 0.5868], ["O", 0.9854, 0.1465, 0.7205], ["O", 0.1339, 0.0503, 0.7845], ["O", 0.7372, 0.3345, 0.3509], ["O", 0.0734, 0.1567, 0.3181], ["Mg", 0.2011, 0.6043, 0.3802], ["O", 0.608, 0.6845, 0.6823], ["O", 0.4301, 0.4419, 0.4895], ["O", 0.7324, 0.63, 0.5178], ["Zr", 0.2962, 0.8278, 0.8419], ["O", 0.626, 0.0727, 0.5673], ["Zr", 0.7698, 0.0039, 0.5708], ["Zr", 0.2303, 0.7082, 0.7149], ["O", 0.3295, 0.0237, 0.8657], ["O", 0.1212, 0.441, 0.4436], ["O", 0.4399, 0.1221, 0.3278], ["Zr", 0.8759, 0.1008, 0.3115], ["O", 0.0154, 0.5102, 0.7243], ["Mg", 0.877, 0.5737, 0.4988], ["O", 0.3023, 0.6465, 0.8617], ["O", 0.4051, 0.8273, 0.7734], ["O", 0.7791, 0.9668, 0.4834], ["O", 0.5028, 0.1822, 0.6345], ["O", 0.4061, 0.7919, 0.6641], ["O", 0.4381, 0.351, 0.6808], ["O", 0.7032, 0.9055, 0.3483], ["O", 0.8703, 0.7026, 0.2953], ["Zr", 0.5458, 0.3317, 0.3322], ["Zr", 0.9461, 0.0556, 0.806], ["Zr", 0.698, 0.7411, 0.3016], ["O", 0.6191, 0.7847, 0.567], ["O", 0.2662, 0.2007, 0.557], ["O", 0.7359, 0.9878, 0.7774], ["O", 0.948, 0.572, 0.2237], ["Mg", 0.3919, 0.5147, 0.6697], ["Zr", 0.0456, 0.4255, 0.5226], ["O", 0.2427, 0.4675, 0.3436], ["Mg", 0.917, 0.9555, 0.6803], ["O", 0.0542, 0.8545, 0.5181], ["O", 0.6824, 0.4055, 0.2597], ["O", 0.7336, 0.491, 0.7165], ["Zr", 0.8757, 0.4209, 0.2889], ["O", 0.403, 0.1958, 0.7647], ["O", 0.4727, 0.5207, 0.5935], ["Zr", 0.0962, 0.8857, 0.6043], ["O", 0.5304, 0.2481, 0.5278], ["Mg", 0.71, 0.6513, 0.7517], ["O", 0.1137, 0.1621, 0.4657], ["Mg", 0.7651, 0.2546, 0.4196], ["Mg", 0.1037, 0.3707, 0.7317], ["Mg", 0.1021, 0.2017, 0.5938], ["O", 0.7793, 0.2993, 0.6626], ["Zr", 0.9014, 0.5452, 0.659], ["Zr", 0.7238, 0.2951, 0.5754], ["Mg", 0.2431, 0.1333, 0.3135], ["O", 0.1311, 0.0338, 0.6613], ["O", 0.1163, 0.1804, 0.8738], ["O", 0.2875, 0.5586, 0.7339], ["Zr", 0.2258, 0.8104, 0.5002], ["O", 0.8842, 0.853, 0.752], ["O", 0.5902, 0.0636, 0.4293], ["O", 0.4276, 0.4028, 0.8615], ["O", 0.6854, 0.4572, 0.6047], ["O", 0.0293, 0.5752, 0.3361], ["O", 0.5492, 0.6881, 0.4479], ["O", 0.8871, 0.7358, 0.636], ["O", 0.9503, 0.9845, 0.579], ["O", 0.4108, 0.8097, 0.3714], ["O", 0.2934, 0.2438, 0.388], ["O", 0.3297, 0.0247, 0.4585], ["O", 0.2915, 0.9223, 0.577], ["O", 0.2404, 0.5256, 0.5551], ["Mg", 0.3966, 0.4936, 0.2959], ["Zr", 0.589, 0.8805, 0.4205], ["Zr", 0.9998, 0.7415, 0.3686], ["O", 0.8349, 0.6013, 0.4205], ["O", 0.247, 0.3324, 0.7807], ["Zr", 0.986, 0.805, 0.8154], ["Zr", 0.453, 0.3188, 0.5923], ["O", 0.8276, 0.616, 0.8134], ["O", 0.8493, 0.9314, 0.2568], ["O", 0.3935, 0.3196, 0.281], ["Zr", 0.7826, 0.1587, 0.7258], ["Zr", 0.5778, 0.2707, 0.7124], ["H", 0.897, 0.6649, 0.262], ["H", 0.659, 0.4353, 0.2251], ["H", 0.049, 0.63, 0.2237], ["H", 0.9341, 0.9413, 0.2393], ["H", 0.0748, 0.112, 0.904], ["H", 0.9335, 0.2983, 0.8347], ["H", 0.5091, 0.4435, 0.8859], ["H", 0.0704, 0.7431, 0.9179]]}, "definitions": "The barrier for holes is the channel's valence edge less the insulator's, and that for electrons is the insulator's conduction edge less the channel's. By our own rule, the glass's valence edge passes over one filled level for every 20 anions, which in oxides usually puts it 0.2 to 0.7 eV under the highest, and with nitrogen can put it further. Its conduction edge passes over up to as many empty levels that are spread over fewer than ten atoms.", "run_times": ["r²SCAN and HSE06 on the channel in our DFT code, 2 runs (3 to 12 atoms): 22 to 28 s each on 16 vCPUs (AMD EPYC, Intel Xeon).", "melt, quench and vibrations of the glass with PET-MAD, 6 runs (108 atoms): 1,157 to 1,258 s each on 4 vCPUs (Intel Xeon).", "r²SCAN relaxation of the glass in our DFT code, 6 runs (108 atoms): 94 to 515 s each on 16 vCPUs (AMD EPYC, Intel Xeon).", "levels of the glass in our DFT code, once with HSE06 and twice with dielectric-dependent PBE0, 6 runs (108 atoms): 250 to 481 s each on 16 vCPUs (AMD EPYC).", "melt and quench of the film with PET-MAD, 16 runs (128 atoms): 1,158 to 2,817 s each on 4 vCPUs (AMD EPYC, Intel Xeon).", "relaxation of the sheet on the film with PET-MAD and D3, 16 runs (164 atoms): 491 to 962 s each on 4 vCPUs (AMD EPYC).", "r²SCAN+rVV10 relaxation of the stack in our DFT code, 16 runs (164 atoms): 63 to 122 s each on 16 vCPUs (AMD EPYC)."]}